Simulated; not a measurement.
{"formula": "Sr2MgGa2", "space_group": "P4/mbm", "property": "relaxed structure and formation energy", "method": {"name": "r²SCAN", "program": "dft", "known_error": "On alloys and other crystals with few anions or none in our tests, it missed measured formation enthalpies by 0.05 eV per atom and volumes by 1.5% on average. Its competing phases and elements may have used any of our builds. Put on one zero, their energies agreed within 0.13 meV per atom in nine of ten, but about one magnetic run in fifty ended in another state."}, "notes": ["A learned potential took the relaxation's first steps, and DFT finished it. No distortion of lower symmetry was looked for, except any that an order of spins or orbitals brings, so the crystal may be unstable against one.", "The states at the Fermi level are averaged over about 0.1 eV.", "The formation energy is relative to fcc Sr (ferromagnetic in r²SCAN, unlike the real metal; the moments lower that metal by about 8 meV per Sr atom), hcp Mg and α-Ga."], "structure": {"cell": {"a": 7.786, "c": 4.857}, "sites": [["Sr", "4g", 0.1781, 0.6781, 0], ["Mg", "2b", 0, 0, 0.5], ["Ga", "4h", 0.3829, 0.8829, 0.5]], "relaxed_in": "r²SCAN", "before_relaxation": {"source": "a calculated one from the Alexandria database", "space_group": "P4/mbm", "cell": {"a": 7.838, "c": 4.847}, "sites": [["Sr", "4g", 0.1766, 0.6766, 0], ["Mg", "2b", 0, 0, 0.5], ["Ga", "4h", 0.3797, 0.8797, 0.5]]}}, "values": {"formation_energy_eV_per_atom": -0.323, "cohesive_energy_eV_per_atom": 2.52, "band_gap_eV": 0.0, "states_at_fermi_level_per_eV_per_atom": 0.73, "unenhanced_sommerfeld_coefficient_mJ_per_K2_per_mol_of_atoms": 1.73, "density_g_per_cm3": 3.82, "volume_Å3_per_atom": 29.44, "magnetic_order": "ferrimagnetic", "kind_of_order_is_decided_in_this_method": false, "net_moment_μB_per_formula_unit": 0.14, "dimensions_of_bonding": 3, "is_polar": false, "nearest_neighbours_Å": {"Ga–Ga": 2.58, "Mg–Ga": 3.12, "Sr–Ga": 3.31}, "neighbours": {"Sr": "6 Ga (2 at 3.31 and 4 at 3.38 Å), 4 Mg at 3.76 Å and 5 Sr (1 at 3.92 and 4 at 4.05 Å)", "Mg": "4 Ga at 3.12 Å and 8 Sr at 3.76 Å [cuboctahedron]", "Ga": "1 Ga at 2.58 Å, 2 Mg at 3.12 Å and 6 Sr (2 at 3.31 and 4 at 3.38 Å)"}, "energy_above_hull_meV_per_atom": null}, "notes_on_the_results": {"notes": ["The energy above the hull has no value, since the competing phases weren't searched for spins that no one atom holds, which could lower them too. Nor were the elements, so the formation energy may be too low. The crystal's state without spin lies at least 112 meV per atom above the hull, by our list of measured and predicted phases in the same method, and perhaps much more. Another structure of this formula, one from Alexandria in space group C2/m, lies 71 meV per atom below the crystal's state without spin.", "The magnetic order is undecided, since the lowest states are too close to rank with confidence. The spin density's absolute value adds up to 0.64 μB per formula unit, and the moments within atomic spheres, without their signs, to 0.09. Before it's relaxed, this state lies 4.9 meV per atom below the one without spin, and 5.4 on a finer k-mesh. DFT often gives a metal weak moments that the real one lacks, so this one's may not be real."]}, "run_times": {"relaxation_and_ground_state": ["The learned potential PET-MAD, first guess at the structure, which DFT may not use (10 atoms): 10 s on 4 vCPUs (AMD EPYC).", "r²SCAN single point, 4 runs (10 atoms): from 13 s (128 k-points, light settings) to 44 s (128 k-points, spin-polarised, light settings) on 4 vCPUs (Intel Xeon), summing to 1.7 min.", "r²SCAN relaxation (10 atoms, 128 k-points, spin-polarised, 5 steps): 9 s on 16 vCPUs (AMD EPYC).", "r²SCAN single point, 18 runs: from 11 s (10 atoms, 64 k-points, light settings) to 4.2 min (20 atoms, 32 k-points, spin-polarised, light settings) on 4 vCPUs (Intel Xeon), summing to 31 min.", "r²SCAN relaxation (10 atoms, 300 k-points, spin-polarised, 5 steps): 3.0 min on 4 vCPUs (Intel Xeon).", "r²SCAN single point with band energies (10 atoms, 300 k-points, bands at 98 k-points, spin-polarised): 5.5 min on 4 vCPUs (Intel Xeon).", "r²SCAN single point with band energies (10 atoms, 300 k-points, bands at 98 k-points, spin-polarised): 2.0 min on 16 vCPUs (Intel Xeon).", "Together these used 3.3 vCPU-hours."]}}